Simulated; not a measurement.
{"formula": "Nb4V2Ge3C3", "space_group": "C2/c", "property": "electric field gradients and quadrupole couplings", "method": {"name": "r²SCAN", "program": "dft", "known_error": "In our tests on 74 crystals, 83 quadrupole couplings of various elements lay typically 10% from the measured ones, and within 25% four times in five, though small ones can be far off."}, "notes": ["The gradients are for atoms at rest. Vzz is the tensor's principal value of largest size. A coupling is the size of eQVzz/h, for the isotope's tabulated quadrupole moment Q (Stone, IAEA, INDC(NDS)-0833, 2021). A site's number counts its element's sites in the structure's order."], "caution": "Some of these results are doubtful; see the notes after them.", "structure": {"cell": {"a": 9.508, "b": 5.493, "c": 12.782, "beta": 104.3}, "sites": [["Nb", "8f", 0.1151, 0.0824, 0.0957], ["Nb", "8f", 0.2176, 0.0839, 0.4042], ["V", "8f", 0.0566, 0.4162, 0.9179], ["Ge", "4e", 0, 0.8821, 0.25], ["Ge", "8f", 0.1498, 0.4334, 0.2501], ["C", "4c", 0.25, 0.25, 0], ["C", "8f", 0.0811, 0.2566, 0.4999]], "relaxed_in": "r²SCAN", "starting_structure": "a calculated one from the Open Quantum Materials Database"}, "values": {"sites": {"Nb1": {"Vzz_1e21_V_per_m2": 1.19, "asymmetry": 0.16, "Vzz_axis": "towards a neighbouring C", "isotope": "93Nb", "quadrupole_coupling_size_MHz": 9.24, "highest_NQR_line_MHz": 1.54}, "Nb2": {"Vzz_1e21_V_per_m2": 0.99, "asymmetry": 0.23, "Vzz_axis": "at 85° to its shortest bond (to C)", "isotope": "93Nb", "quadrupole_coupling_size_MHz": 7.66, "highest_NQR_line_MHz": 1.27}, "V": {"Vzz_1e21_V_per_m2": 0.98, "asymmetry": 0.13, "isotope": "51V", "quadrupole_coupling_size_MHz": 1.24, "highest_NQR_line_MHz": 0.264}, "Ge1": {"Vzz_1e21_V_per_m2": -14.4, "asymmetry": 0.33, "isotope": "73Ge", "quadrupole_coupling_size_MHz": 68.1, "highest_NQR_line_MHz": 11.3}, "Ge2": {"Vzz_1e21_V_per_m2": -14.5, "asymmetry": 0.35, "isotope": "73Ge", "quadrupole_coupling_size_MHz": 68.7, "highest_NQR_line_MHz": 11.3}, "C1": {"Vzz_1e21_V_per_m2": -0.11, "asymmetry": 0.79}, "C2": {"Vzz_1e21_V_per_m2": -0.07, "asymmetry": 0.46}}}, "ground_state": {"method": "r²SCAN", "program": "dft", "energy_above_hull_meV_per_atom": 20, "magnetic_order": "none"}, "notes_on_the_results": {"notes": ["By Löwdin's projections, Nb1's d orbitals hold 4.20 electrons, and dxy + dx²−y² − (dxz + dyz)/2 − dz² is +0.02, with z along the axis of Vzz; Nb2's d orbitals hold 4.20 electrons, and dxy + dx²−y² − (dxz + dyz)/2 − dz² is +0.01, with z along the axis of Vzz. These counts move charge from anions to cations, so they compare only between sites with like neighbours, and to about 0.03 electron. A positive imbalance makes Vzz more positive, but uneven p orbitals, which aren't counted, often outweigh it.", "At V, Ge1, Ge2, C1 and C2, a coarser mesh of k-points may change the gradient by up to a quarter, or by 0.04 × 10²¹ V/m² where it is small."]}, "run_times": {"this_property": ["r²SCAN single point with electric field gradients, 2 runs (24 atoms): 17 s (288 k-points) and 36 s (576 k-points) on 16 vCPUs.", "r²SCAN single point (24 atoms, 288 k-points): 30 s on 16 vCPUs (AMD EPYC).", "Together these used 22 vCPU-minutes."]}}